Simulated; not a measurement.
{"formula": "C7H3N3O4", "space_group": "Pbcn", "property": "electric field gradients and quadrupole couplings", "method": {"name": "r²SCAN+rVV10", "program": "dft", "known_error": "In our tests on 74 crystals, 83 quadrupole couplings of various elements lay typically 10% from the measured ones, and within 25% four times in five, though small ones can be far off."}, "notes": ["The gradients are for atoms at rest. Vzz is the tensor's principal value of largest size. A coupling is the size of eQVzz/h, for the isotope's tabulated quadrupole moment Q (Stone, IAEA, INDC(NDS)-0833, 2021). A site's number counts its element's sites in the structure's order.", "Our tests had no ²H, and no ¹⁴N in a molecule. Where water or a CH₃, NH₃ or NH₄ group turns, a measured coupling is an average, and can be far smaller.", "The remaining notes are on the crystal's structure and ground state.", "In a crystal of molecules, the gap in r²SCAN+rVV10 was typically 35 to 45% narrower than by G₀W₀ in our tests."], "values": {"sites": {"C1": {"Vzz_1e21_V_per_m2": -2.99, "asymmetry": 0.03}, "C2": {"Vzz_1e21_V_per_m2": 3.65, "asymmetry": 0.2}, "C3": {"Vzz_1e21_V_per_m2": -1.49, "asymmetry": 0.54}, "C4": {"Vzz_1e21_V_per_m2": -2.69, "asymmetry": 0.68}, "C5": {"Vzz_1e21_V_per_m2": 3.82, "asymmetry": 0.36}, "H1": {"Vzz_1e21_V_per_m2": 2.7, "asymmetry": 0.04, "isotope": "2H", "quadrupole_coupling_size_MHz": 0.186, "highest_NQR_line_MHz": 0.142}, "H2": {"Vzz_1e21_V_per_m2": 2.74, "asymmetry": 0.05, "isotope": "2H", "quadrupole_coupling_size_MHz": 0.189, "highest_NQR_line_MHz": 0.144}, "O1": {"Vzz_1e21_V_per_m2": -21.8, "asymmetry": 0.66, "isotope": "17O", "quadrupole_coupling_size_MHz": 13.5, "highest_NQR_line_MHz": 3.78}, "O2": {"Vzz_1e21_V_per_m2": -22.4, "asymmetry": 0.61, "isotope": "17O", "quadrupole_coupling_size_MHz": 13.9, "highest_NQR_line_MHz": 3.91}, "N1": {"Vzz_1e21_V_per_m2": -8.22, "asymmetry": 0.18, "Vzz_axis": "along b (towards a neighbouring C)", "isotope": "14N", "quadrupole_coupling_size_MHz": 4.06, "highest_NQR_line_MHz": 3.23}, "N2": {"Vzz_1e21_V_per_m2": -1.95, "asymmetry": 0.24, "Vzz_axis": "at 61° to its shortest bond (to O)", "isotope": "14N", "quadrupole_coupling_size_MHz": 0.963, "highest_NQR_line_MHz": 0.78}}}, "structure": {"cell": {"a": 12.772, "b": 8.985, "c": 6.173}, "sites": [["C", "4c", 0, 0.0244, 0.25], ["C", "4c", 0, 0.5518, 0.25], ["C", "4c", 0, 0.8663, 0.25], ["C", "8d", 0.0916, 0.2168, 0.7191], ["C", "8d", 0.0931, 0.3707, 0.7237], ["H", "4c", 0, 0.4312, 0.25], ["H", "8d", 0.1668, 0.4277, 0.6991], ["O", "8d", 0.1864, 0.025, 0.5693], ["O", "8d", 0.2288, 0.2999, 0.2352], ["N", "4c", 0, 0.153, 0.25], ["N", "8d", 0.1905, 0.1415, 0.6721]], "relaxed_in": "r²SCAN+rVV10", "starting_structure": "a measured one from the Crystallography Open Database"}, "ground_state": {"method": "r²SCAN+rVV10", "program": "dft", "energy_above_hull_meV_per_atom": 638, "magnetic_order": "none"}, "notes_on_the_results": {"notes": ["By Löwdin's projections, N1's p orbital along the axis of Vzz holds 1.50 electrons, and the two across it 1.08 each on average; N2's p orbital along the axis of Vzz holds 1.13 electrons, and the two across it 1.06 each on average. These counts move charge from anions to cations, so they compare only between sites with like neighbours, and to about 0.03 electron. In our tests such counts followed large changes of a gradient, but not always those of about 10%.", "The remaining notes are on the crystal's structure and ground state.", "Its volume ends 8% smaller than in the measured structure from which it began. The calculation leaves out thermal and zero-point expansion."]}, "run_times": {"this_property": ["r²SCAN+rVV10 single point with electric field gradients (68 atoms, 60 k-points): 34 s on 16 vCPUs (Intel Xeon).", "r²SCAN+rVV10 single point (68 atoms, 60 k-points): 40 s on 16 vCPUs (Intel Xeon).", "Together these used 20 vCPU-minutes."]}}